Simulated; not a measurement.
{"formula": "Tl2Hg(SeO3)2", "space_group": "R-3m", "property": "spin–orbit splittings at the band edges", "method": {"name": "r²SCAN with spin–orbit coupling", "program": "dft", "known_error": "In our tests on 11 semiconductors with no atom heavier than tellurium, r²SCAN's split-off energies were typically 5% under the measured ones (in Carrier and Wei, arXiv:cond-mat/0403409), while its gaps are usually too narrow, and its spin splittings have had only one test against measurement (Sakano et al., arXiv:1205.3005)."}, "notes": ["The bands, and so the gap, were made self-consistent with spin–orbit coupling, with no atom moved.", "The crystal has an inversion, which with time reversal keeps every level twofold, so no band's spins are split.", "Coordinates of k are in the reciprocal axes of the conventional cell.", "The remaining notes are on the crystal's structure and ground state.", "The gap in r²SCAN is typically 20 to 30% too narrow, by our tests."], "structure": {"cell": {"a": 5.8, "c": 19.728}, "sites": [["Tl", "6c", 0, 0, 0.1948], ["Hg", "3a", 0, 0, 0], ["Se", "6c", 0, 0, 0.3761], ["O", "18h", 0.1534, 0.8466, 0.587]], "relaxed_in": "r²SCAN", "starting_structure": "a calculated one, made by putting other elements into a structure from the Materials Project or the Crystallography Open Database and relaxing it with the learned potential PET-OMat"}, "values": {"r²SCAN_gap_without_the_coupling_eV": 2.48, "r²SCAN_gap_with_the_coupling_eV": 2.46, "valence_top_at": "near k = (0.08, 0.02, 0)", "conduction_bottom_at": "near k = (0, 0, 0.75)", "valence_spin_splitting_meV": 0, "valence_spin_splitting_coefficient_α_eV_Å": 0, "conduction_spin_splitting_meV": 0, "conduction_spin_splitting_coefficient_α_eV_Å": 0}, "ground_state": {"method": "r²SCAN", "program": "dft", "energy_above_hull_meV_per_atom": 7, "magnetic_order": "none"}, "notes_on_the_results": {"notes": ["Without the coupling, neither edge is a threefold level that lies clear of the other bands, so no split-off energy is given."]}, "run_times": {"this_property": ["r²SCAN+SOC single point with band energies (11 atoms, 4×4×4 k-mesh, with a search for the band edges over many further k-points): 10 s on 16 vCPUs (AMD EPYC)."]}}